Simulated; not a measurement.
{"formula": "TlHoTe2", "space_group": "R-3m", "property": "lattice thermal conductivity", "of": {"temperature_K": 600}, "method": {"name": "the phonons' Boltzmann equation with three-phonon, four-phonon and isotope scattering, and wave-like tunnelling between branches, on forces from r²SCAN+rVV10", "program": "Our DFT code, phono3py 4.13 and FourPhonon 1.3, with our own scripts for the force constants", "known_error": "In our tests near 300 K, some in PBEsol, crystals that were too anharmonic for this method or had imaginary modes came out at 0.3 to 4 times the measured value."}, "notes": ["The crystal is taken as perfectly ordered, and any mixing of its elements on one kind of site, as in a solid solution, would usually lower the conductivity, and greatly if their masses differ widely.", "Wavevectors q are in the reciprocal axes of the conventional cell.", "The vibrations are calculated without spin–orbit coupling, which can shift them with such heavy atoms.", "Our tests of these vibrations against measurement had no crystal with a partly filled 4f shell in the core.", "The remaining notes are on the crystal's structure and ground state.", "Ho is calculated as trivalent, with its 4f electrons held in the core, so their moment and levels are left out. Its PAW file is pslibrary's, regenerated with an added f projector that was set by agreement with VASP.", "Without spin–orbit coupling, a narrow gap in r²SCAN+rVV10 of a compound of Sb, Te, Hg or Tl can be too wide as well as too narrow.", "With spin–orbit coupling a gap in r²SCAN+rVV10 is usually too narrow, so it needn't be nearer the real one than the gap without.", "The ground state's values with spin–orbit coupling are our DFT code's without it, plus the changes that VASP finds in r²SCAN, since our DFT code can't add it with our PAW files that hold 4f electrons in the core."], "caution": "Some of these results are doubtful; see the notes after them.", "structure": {"cell": {"a": 4.384, "c": 24.277}, "sites": [["Tl", "3a", 0, 0, 0], ["Ho", "3b", 0, 0, 0.5], ["Te", "6c", 0, 0, 0.238]], "relaxed_in": "r²SCAN+rVV10", "starting_structure": "a calculated one from the Materials Project"}, "values": {"conductivity_W_per_m_K": null}, "ground_state": {"method": "r²SCAN+rVV10", "program": "our DFT code", "energy_above_hull_meV_per_atom": 0, "magnetic_order_without_4f_moments": "none"}, "notes_on_the_results": {"notes": ["The conductivity isn't settled, since in displacements as large as thermal motion's at 600 K the cubic forces are 31.5% of the harmonic ones, and we trust force constants of the lattice at rest only up to 30%. Its phonons' widths are on average 7.5% of their frequencies. The fitted force constants give no imaginary phonon.", "The solution itself came to 0.64 W/(m K), as a mean over directions. That and the figures below may be far off, and count as no values. In our tests, crystals that were too anharmonic mostly came out at 0.4 to 0.9 times their measured conductivities, but CuI at 4 times. The force constants were fitted to the forces in 108 randomly displaced supercells, with Born charges found by perturbation theory in our DFT code with r²SCAN.", "By direction, the solution came to 0.67 W/(m K) in the plane of a and b, and 0.57 along c.", "The heat capacity is 1.23 MJ/(m³ K). In displacements as large as classical thermal motion's, the cubic forces are 31% of the harmonic ones. The strongest bonds set that figure, which says little of a loosely held atom. Over all the modes, most of which carry little heat, the phonons' widths are on average 7.5% of their frequencies, and would be 5.0% without four-phonon scattering. Four-phonon collisions make 27% of the scattering of those that carry the heat.", "Half of the heat is carried by phonons below 27 cm⁻¹, and nine tenths below 100, in a spectrum that reaches 161. Half is carried by free paths of over 7.4 nm, in modes that hold 1.8% of the heat capacity. Half is carried by phonons that are faster than 1.4 km/s, and half by those that live longer than 4.7 ps. These medians follow whichever modes still carry the heat, so more scattering can raise them.", "By frequency, in steps of 20 cm⁻¹ from zero, the shares of the heat are 34, 39, 8, 7, 1, 4 and 5%, with 1% above 140. By branch, counted from the lowest at each wavevector, the first 6 carry 33, 25, 17, 3, 6 and 5%, and the other 6 together 11%.", "These are the 8 modes with the largest shares of the heat on this mesh of 3,969 wavevectors, each with its number of equivalent wavevectors, its frequency, speed and lifetime, and their joint share: branch 3 at q = (1/21, 0, 0), ×6, 12 cm⁻¹, 3.1 km/s, 27 ps, 4.0%; branch 2 at q = (1/21, 0, 1/3), ×6, 10 cm⁻¹, 1.8 km/s, 70 ps, 3.2%; branch 1 at q = (0, 1/21, 1/3), ×6, 9 cm⁻¹, 1.6 km/s, 89 ps, 3.2%; branch 2 at q = (1/21, 0, 0), ×6, 7 cm⁻¹, 2.0 km/s, 41 ps, 2.4%; branch 3 at q = (0, 0, 1/3), ×2, 13 cm⁻¹, 2.8 km/s, 48 ps, 2.3%; branch 1 at q = (1/21, 0, 1/3), ×6, 9 cm⁻¹, 1.4 km/s, 63 ps, 1.8%; branch 2 at q = (1/21, 1/21, 1/3), ×12, 14 cm⁻¹, 2.0 km/s, 18 ps, 1.6%; branch 1 at q = (1/21, 0, 0), ×6, 7 cm⁻¹, 2.0 km/s, 24 ps, 1.5%. The modes nearest Γ also stand for the longer waves that the mesh misses, so their shares, and those of the lowest frequencies, depend on the mesh. The four-phonon rates are sampled at random, so the lifetime and share of a mode that is scattered mostly that way can be far off.", "It would be 40% higher without four-phonon scattering, the same with one isotope of each element, and 1% lower by relaxation times, which treat every collision as resisting the flow. Tunnelling between modes gives 17% of it, or 0.11 W/(m K), which is left out of the shares of the heat above. Our own correction for the longest sound waves, which phono3py's mesh samples poorly, gives 7% of the conductivity. In grains of 100 nm, whose walls scatter every phonon, it is 0.54 W/(m K), or 84% as much. That includes 0.11 W/(m K) of tunnelling, which was calculated again with the walls' scattering added to the modes' widths. Of the heat in those grains, tunnelling aside, half is carried below 31 cm⁻¹ and nine tenths below 111, and the lowest three branches carry 70%. With tunnelling, the conductivity within such a grain is 0.59 W/(m K) along a, 0.59 along b and 0.45 along c. Tunnelling isn't calculated again for the mean values without four-phonon scattering and with one isotope of each element, but is held at 0.11 W/(m K).", "By the fitted force constants, the lowest optical mode at Γ is 44 cm⁻¹, moving the atoms mostly perpendicular to c, with 67% of its kinetic energy on Tl, 18% on Ho and 15% on Te; and the lowest mode of the waves that double the cell, at q = (0, 1/2, 1), is 31 cm⁻¹, with 69% of its kinetic energy on Tl, 19% on Te and 13% on Ho. Under 40 cm⁻¹ the fit can be off by tens of cm⁻¹, and can hide a weak instability. A mode can be low because its atoms are heavy, so these shares needn't show which atom is held most loosely.", "At 600 K its phonons are strongly damped. Heat then also shifts their frequencies, which is left out, and can change the value by a third or more. The 4f levels of Ho, which scatter phonons and hold heat in a real crystal, are left out.", "A separate calculation of its harmonic spectrum, by frozen waves, found no imaginary mode at its own wavevectors.", "The remaining notes are on the crystal's structure and ground state.", "The ground state's band edges weren't searched for again with spin–orbit coupling, so its gap with that may be too wide."]}, "run_times": {"this_property": ["Drawing of randomly displaced supercells: 1 s on 4 vCPUs (AMD EPYC).", "Our DFT code, r²SCAN+rVV10 single point, 58 runs: from 8 s (24 atoms, 12 k-points) to 31 s (32 atoms, 18 k-points) on 16 vCPUs (AMD EPYC), summing to 14 min.", "Our DFT code, r²SCAN+rVV10 single point, 54 runs: from 15 s (16 atoms, 2×2×2 k-mesh) to 46 s (20 atoms, 12 k-points) on 4 vCPUs (AMD EPYC), summing to 22 min.", "Our DFT code, r²SCAN DFPT permittivity and Born charges with their ground state (4 atoms, 108 k-points, 864-point k-mesh for the field's response in a reduced basis, 1,176-point k-mesh for the sum of the electric susceptibility): 3.8 min on 4 vCPUs (AMD EPYC).", "phono3py and FourPhonon, phonon Boltzmann transport with three-phonon scattering and randomly sampled four-phonon processes, after a fit of force constants to given forces (4 atoms, 3,969 three-phonon q-points): 4.5 min on 16 vCPUs (Intel Xeon).", "Together these used 6.7 vCPU-hours."]}}